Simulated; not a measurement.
{"property": "adsorption energy beyond DFT", "adsorbate": "HfCl4", "adsorbate_name": "hafnium tetrachloride", "adsorbate_formula": "Cl4Hf", "surface": "a free monolayer of WS₂", "series": ["Adsorption of compounds of Hf on a free monolayer of WS₂, changing the ligands", "Adsorption of the compounds MCl4 on a free monolayer of WS₂, changing the central atom M", "Adsorption of HfCl4 on layered materials, changing the material"], "definition": "The energy of the slab with one adsorbate, less those of the relaxed clean slab and the free adsorbate, so that a negative one means binding. It has no zero-point, thermal or spin–orbit term.", "slab": "The sheet has the bulk crystal's lattice, and one atom is held so that it can't drift. Its cell has 32 S and 16 W, and one adsorbate on one side, which is 0.72 per nm².", "structures": "A value beyond DFT is from single points on r²SCAN+rVV10's lattice and structures, and not at its own minimum. The structure with the adsorbate is the lowest found in which it stays whole, from poses that learned potentials proposed. No atom of it is within bonding distance of the surface, and it has no ordinary hydrogen bond.", "methods": {"RPA": "Exact exchange and the RPA's correlation on PBEsol's orbitals, with PAW, cutoffs of 570 eV for the orbitals and 200 eV for the response, and the DFT code's own corrections for that cutoff and for the mesh. It takes the whole slab, without spin, in a cell 20 Å high, with the k-point (0.5, 0.5), and the free adsorbate in a box. rSE adds renormalised single excitations.", "the functionals": "Plane-wave PAW DFT, with a dipole correction and Gaussian smearing of 0.01 eV, extrapolated to none. r²SCAN+rVV10 relaxed the slabs at a cutoff of 570 eV with a shifted 2×2 mesh. rev-vdW-DF2, RPBE-D3, HSE06-D3 and ωB97M-V are self-consistent single points on those structures, at 510 eV (570 for ωB97M-V). D3 is the dftd3 library's, with zero damping for RPBE and Becke–Johnson damping for HSE06. The free adsorbate is in a box, at Γ. The DFT code's cutoffs are the middle of a smooth edge, and its single points have its search for lower electronic states. The slab's runs have no spin, and that with the adsorbate was tested for a magnetic state."}, "known_errors": {"beyond DFT": "This sort of face and adsorbate is unchecked against measurements. rSE can overshoot in bonds to a metal with an empty d shell, as it did by 0.23 eV (29%) against 13 measurements on TiO₂. In 76 adsorptions on covalent faces, mostly weak ones (with a median of 0.4 eV), correcting a cluster to CCSD(T) moved RPA+rSE by 0.03 eV (6%) on average, and the RPA alone lay 0.09 eV (17%) from the result. In tests of convergence alone, a finer mesh or a higher response cutoff moved the RPA by 0.01 eV (1%) on average.", "the functionals": "Against 9 measured energies of hydrocarbons, N₂ and CO on graphite or graphene, r²SCAN+rVV10 passed our check. It missed them by 0.01 eV on average (3% of their mean), and changes between like cases by 0.02 eV (7%). The other methods' errors in the energies were 6% in rev-vdW-DF2 and 6% in RPBE-D3. None of those adsorbates had Cl or Hf, so this case counts as unchecked. In 76 adsorptions of molecules on silicon and, less often, its oxide and nitride, mostly weak ones, the mean differences from our values corrected to CCSD(T) were 8% (0.05 eV) for r²SCAN+rVV10, 10% for rev-vdW-DF2, 12% for ωB97M-V, 15% for RPBE-D3 and 17% for HSE06-D3. In 70 random cases, two searches that were at least as thorough as this one differed by over 0.05 eV in five (by up to 1.2 eV, or about 50%), and in a sixth only one of them found a minimum with the molecule whole. So a lower structure is missed in a few per cent or more. In 25 cases, 1.3 to 2 times the area moved the energy by 0.02 eV on average (1%), and 0.19 at most. In 27 cases on nine crystalline faces, a slab half as thick again moved it by 0.01 eV on average (1%) and 0.08 at most, but on rutile TiO₂(110) the thickness moved it by up to 0.3 eV (12%)."}, "adsorption_energy_eV": {"RPA+rSE": -0.45, "RPA": -0.4, "r²SCAN+rVV10": -0.44, "rev-vdW-DF2": -0.41, "RPBE-D3": -0.52, "HSE06-D3": -0.79, "ωB97M-V": -0.54}, "agreement": "All the methods agree on the sign.", "parts_of_RPA+rSE_eV": {"without_correlation": 0.42, "RPA_correlation": -0.82, "single_excitations": -0.05}, "structure": {"about": "In Å, from the slab's nearest atom, with z along the outward normal.", "cell_ang": [[12.682, 0.0, 0.0], [-6.341, 10.983, 0.0], [0.0, 0.0, 24.0]], "adsorbate": ["Hf -3.17 0.00 3.93", "Cl -3.18 -2.20 3.23", "Cl -3.17 0.00 6.22", "Cl -1.27 1.10 3.23", "Cl -5.08 1.10 3.23"], "nearest_atoms_of_the_slab": ["S 0.00 0.00 0.00", "S -4.77 -2.75 0.00", "S -1.58 -2.75 0.00", "S -6.35 0.00 0.00", "S -1.59 2.75 0.00", "S -4.76 2.75 0.00", "S -3.17 0.00 0.01", "S -3.17 -5.49 0.00", "S 1.58 2.75 0.00", "S -7.93 2.75 0.00"]}, "run_times": ["the RPA on PBEsol's orbitals, in the DFT code, 2 runs (48 to 53 atoms): 47 to 59 s each on one H200.", "the RPA on PBEsol's orbitals, for the free adsorbate, in the DFT code (5 atoms): 23 s on one H100."]}